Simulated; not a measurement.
{"formula": "Sc4Rh2PtAu", "space_group": "R-3m", "property": "electric field gradients and quadrupole couplings", "method": {"name": "r²SCAN", "program": "dft", "known_error": "These runs use's own PAW data, which differ from the ground state's."}, "notes": ["The gradients are for atoms at rest. Vzz is the tensor's principal value of largest size. A coupling is the size of eQVzz/h, for the isotope's tabulated quadrupole moment Q (Stone, IAEA, INDC(NDS)-0833, 2021). A site's number counts its element's sites in the structure's order.", "Spin–orbit coupling is left out, which can move the gradients at and beside Pt and Au. In our tests it moved some heavy elements' by next to nothing, and Bi's in Bi₂Se₃ by over half.", "We haven't compared a gradient at Pt with measurement, so the known error doesn't cover it."], "caution": "Some of these results are doubtful; see the notes after them.", "values": {"sites": {"Sc1": {"Vzz_1e21_V_per_m2": -0.38, "asymmetry": 0.0, "isotope": "45Sc", "quadrupole_coupling_size_MHz": 2.01, "highest_NQR_line_MHz": 0.431}, "Sc2": {"Vzz_1e21_V_per_m2": 0.43, "asymmetry": 0.0, "isotope": "45Sc", "quadrupole_coupling_size_MHz": 2.29, "highest_NQR_line_MHz": 0.49}, "Rh": {"Vzz_1e21_V_per_m2": -0.42, "asymmetry": 0.0}, "Pt": {"Vzz_1e21_V_per_m2": 1.66, "asymmetry": 0.0}, "Au": {"Vzz_1e21_V_per_m2": -1.54, "asymmetry": 0.0, "Vzz_axis": "along c (towards a neighbouring Sc)", "isotope": "197Au", "quadrupole_coupling_size_MHz": 20.3, "highest_NQR_line_MHz": 10.2}}}, "structure": {"cell": {"a": 4.629, "c": 22.739}, "sites": [["Sc", "6c", 0, 0, 0.1228], ["Sc", "6c", 0, 0, 0.3733], ["Rh", "6c", 0, 0, 0.2509], ["Pt", "3a", 0, 0, 0], ["Au", "3b", 0, 0, 0.5]], "relaxed_in": "r²SCAN", "starting_structure": "a calculated one from the Alexandria database"}, "ground_state": {"method": "r²SCAN", "program": "dft", "energy_above_hull_meV_per_atom": 44, "magnetic_order": "none"}, "notes_on_the_results": {"notes": ["By Löwdin's projections in the DFT code, Au's d orbitals hold 9.58 electrons, and dxy + dx²−y² − (dxz + dyz)/2 − dz² is 0.00, with z along the axis of Vzz. These counts move charge from anions to cations, so they compare only between sites with like neighbours, and to about 0.03 electron. A positive imbalance makes Vzz more positive, but uneven p orbitals, which aren't counted, often outweigh it.", "The gradient at Pt is what is left of large parts that cancel.", "The gradient at Au is less sure than the known error says. Those of linear gold(I) were 11 to 38% too small, and those of square-planar gold(III) up to 1.9 mm/s off, most of all where the measured one is near zero.", "At Sc1, Sc2, Rh and Pt, a coarser mesh of k-points may change the gradient by up to a quarter, or by 0.04 × 10²¹ V/m² where it is small."]}, "run_times": {"this_property": ["r²SCAN single point with electric field gradients (8 atoms, 2,916 k-points): 2.3 min on 4 vCPUs (Intel Xeon).", "r²SCAN single point with electric field gradients on a coarser k-mesh as a check (8 atoms, 1,372 k-points): 32 s on 4 vCPUs (Intel Xeon).", "r²SCAN single point (8 atoms, 784 k-points): 21 s on 4 vCPUs (AMD EPYC).", "Together these used 13 vCPU-minutes."]}}